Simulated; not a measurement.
{"formula": "Cu2AlBS4", "space_group": "I-4", "property": "core-level shift in X-ray photoemission", "of": {"line": "B 1s", "reference": "ZrB₂, in space group 191"}, "method": {"name": "r²SCAN without spin–orbit coupling, with a core electron taken out of one atom in a supercell of 64 atoms, and the valence electrons relaxed (ΔSCF). Our own script subtracts the reference crystal's result", "program": "VASP 6.6.1, with our DFT code and pydefect 0.10.1 for a charged supercell's images", "known_error": "In our tests on 31 lines of mostly covalent crystals with a gap and no oxygen or halogen, it missed the measured shifts by 0.3 eV on average, usually too high, and by about 0.9 in diamond, AlN and ZnS, while in ionic oxides most shifts were about 1 eV too high."}, "notes": ["The hole leaves the supercell charged. The screening part includes a correction of +0.30 eV for its periodic images, with the electrons' permittivity of 6.7 to 6.9 that our DFT code gives in r²SCAN.", "Counted from the valence band's top, as the known error's measurements of such crystals are too, a shift tells as much of that top as of the atom's charge. Counted from the Fermi level, as most spectra are, the line would lie higher by up to that top's real distance from the conduction band. The top is r²SCAN's, whose error differs between kinds of state, so a small shift between two crystals with unlike tops may be the functional's.", "A positive shift is a higher binding energy than the reference's. The initial-state part is from the level's depth in the ground state, and the screening part is positive where the hole is screened less well than in the reference. Satellites, vibrations and surfaces are left out.", "The level's depth is from the crystal's own cell, and the screening part from two runs of the supercell with the same settings, with the hole and without. There the hole's atom is a species of its own, and the others may have softer PAW files.", "The reference was calculated at its measured structure.", "The remaining notes are on the crystal's structure and ground state.", "r²SCAN puts Cu's and Ag's filled d levels too high, so such a compound's gap is typically 0.6 to 1.1 eV too narrow, and can close."], "values": {"binding_energy_from_the_valence_band_top_eV": 190.06, "binding_energy_shift_eV": 2.16, "initial_state_part_eV": 1.77, "screening_part_eV": 0.4, "counted_from": "the valence band's top", "reference_counted_from": "the Fermi level"}, "structure": {"cell": {"a": 5.122, "c": 9.85}, "sites": [["Cu", "2a", 0, 0, 0], ["Cu", "2c", 0, 0.5, 0.25], ["Al", "2b", 0, 0, 0.5], ["B", "2d", 0, 0.5, 0.75], ["S", "8g", 0.2192, 0.2794, 0.6362]], "relaxed_in": "r²SCAN", "starting_structure": "a calculated one, made by putting other elements into a structure from the Materials Project or the Crystallography Open Database and relaxing it with the learned potential PET-OMat"}, "ground_state": {"method": "r²SCAN", "program": "our DFT code", "energy_above_hull_meV_per_atom": 12, "magnetic_order": "none"}, "run_times": {"this_property": ["Our DFT code, r²SCAN DFPT permittivity and Born charges with their ground state (8 atoms, 128 k-points, further k-points of its own for the field's response): 15 s on 16 vCPUs (AMD EPYC).", "pydefect, image-charge correction: 2 s on 4 vCPUs (AMD EPYC).", "Its runs, timed or not, include those on its reference."]}}